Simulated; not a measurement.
{"material": "A free film of tetragonal (P4₂/nmc) Hf0.5Zr0.5O2 with (100) faces, 10 layers of cations thick, at its crystal's own lattice, bare", "series": ["A free film of tetragonal (P4₂/nmc) Hf0.5Zr0.5O2 with (100) faces, at its crystal's own lattice, bare. What changes is the thickness.", "A free film of a compound in the phase tetragonal (P4₂/nmc) with (100) faces, 10 layers of cations thick, at its crystal's own lattice, bare. What changes is the compound.", "A free film of Hf0.5Zr0.5O2 with faces that come from the fluorite cube's {110}, 10 layers of cations thick, at its crystal's own lattice, bare. What changes is the phase and its face."], "method": "Plane-wave PAW DFT in VASP 6.6.1, with static nuclei and a 600 eV cutoff, on a neutral periodic film of Hf10Zr10O40 with 14 Å of vacuum and a dipole correction. It was cut from the crystal's r²SCAN+rVV10 structure (indexed on a cell of 3.580, 3.580 and 5.181 Å at 90.0°, 90.0° and 90.0°), with a face of 5.181 × 7.160 Å at 90.0°. Hf and Zr fill alternate planes, which cross the film. Energies are on a 2×1 k-mesh that is shifted off Γ. Levels are on a 2×2 one with Γ, which can miss a band's edge, and so are HSE06's energies, as differences from r²SCAN+rVV10's. One-shot HSE06 is HSE06's energy and levels on r²SCAN+rVV10's orbitals, without self-consistency. There is no vibrational energy, substrate or electrode. The learned potential PET-MAD, with an electrostatic term of ours, relaxed 237 arrangements of a face on 1 cut between the layers of cations, with the inside held, and then 22 whole films. It also relaxed 7 starts made from the forms that like films take at another thickness or strain, in a smaller cell or in a like compound, or from its own with Hf and Zr exchanged. With steps from PET-MAD, r²SCAN+rVV10 relaxed 4 structures, and this is the lowest that keeps the phase. The others ended -1.21, -1.21 and -1.21 eV from it. One that only DFT keeps may have little or no barrier against leaving its phase. No larger cell was searched, and no other phase unless this film or a like one fell into it. Every atom was free, with no symmetry. The other functionals' values are single points on that structure and on its crystal's. By our own marks, a film keeps its phase if at most a twentieth of its middle layers' bonds break, as few are new, and as vectors they lie within 0.3 Å of the crystal's on average, and keep 40% of the differences between their lengths. A bond that moves by over 1.2 Å counts as broken.", "known_errors": ["r²SCAN+rVV10's bare surface energies, as means over Wulff shapes, against 17 measured on oxides, nearly all by calorimetry on powders: 28% off on average (our mark is 25%), and 7 are too large in size; the changes between them are 79% off (mark 50%), and 37 of 49 go the right way. This missed our marks. The measurements disagree too: monoclinic ZrO2 has 3.45 J/m² by its heat of solution (Radha et al., 2009), and 1.93 by that of adsorbing water (Drazin and Castro, 2015).", "r²SCAN+rVV10's shifts of the outer atoms, against 18 from diffraction on TiO2, Al2O3, MgO and ZnO: 64% off on average (our mark is 40%), and 12 are too large in size; 16 of 18 have the right sign. This missed our marks.", "The crystals' ionisation energies in HSE06, one-shot or self-consistent, against 9 from photoemission on oxides and GaN: 7% off on average (our mark is 10%), and 3 are too large in size; the changes between them are 71% off (mark 50%), and 24 of 27 go the right way. This missed our marks.", "A search with twice the effort, from another seed, found a lower form, by over 0.02 J/m², in 0 of 40 bare films that keep their phase. The largest gain was 0.00 J/m², or 0% of their mean surface energy.", "The records give the forms so found, but a film with no such start may have missed as much.", "In PBEsol, Quantum ESPRESSO's energies for each area differ from VASP's by 1.1% on average, in 82 of our bare films.", "On average over the 306 of our bare Hf0.5Zr0.5O2 films that had both, one-shot HSE06 differs from self-consistent HSE06 by 0.2% in the energy for each area, +0.05 eV (+0.6%) in the ionisation energy and +0.13 eV (+2.4%) in the gap."], "doubts": ["Some of these results are doubtful; see the notes after them."], "thickness_at_the_crystal's_density_nm": 1.79, "r²SCAN+rVV10_phase": "Of the 96 bonds that its middle has as cut, it has broken 2, and it has made 0 new. As vectors they lie 0.16 Å from the crystal's, and have 91% of the differences between their lengths. The coordination there is 6.8. So it keeps its phase. It is only metastable, as another film that was found lies 1.21 eV a cell (61 meV per cation) lower in r²SCAN+rVV10, at the same lattice. Of the 96 bonds that that one's middle has as cut, it has broken 12, and it has made 0 new. As vectors they lie 0.33 Å from the crystal's, and have 126% of the differences between their lengths. The coordination there is 6.4. So it has left its phase, as it was cut. Of the compound's crystals that we calculated, each turned and strained to fit, the nearest to its middle is tetragonal (P4₂/nmc), with the atoms a root-mean-square 0.19 Å off, and the next is non-polar orthorhombic (Pbcn), at 0.45 Å. That is no close fit.", "energies": {"about": "The film's energy over that of its crystal, for the area of its two faces, so it's their mean.", "surface_energy_J_per_m2": {"r²SCAN+rVV10": 1.903, "r²SCAN": 1.646, "PBEsol": 1.554, "LDA": 1.829, "one-shot HSE06": 1.539, "spread_as_percent_of_the_main_value": 19}, "the_compound's_usual_phase": "monoclinic (P2₁/c)", "the_film's_energy_over_that_phase's_crystal_meV_per_cation": {"r²SCAN+rVV10": 535.1, "r²SCAN": 494.7, "PBEsol": 466.4, "LDA": 507.9, "one-shot HSE06": 481.8}, "its_own_crystal's_part_of_that_meV_per_cation": {"r²SCAN+rVV10": 94.5, "r²SCAN": 113.7, "PBEsol": 106.7, "LDA": 84.5, "one-shot HSE06": 125.5}}, "r²SCAN+rVV10_stress": {"about": "The film's stress beyond its crystal's, as the mean of its two faces. It's positive where a face would shrink, and x is along the cell's first axis.", "surface_stress_N_per_m": {"xx": 1.92, "yy": 8.64, "xy": -0.16}}, "levels_eV": {"the_top's_vacuum_over_the_bottom's": {"r²SCAN+rVV10": 0.0, "r²SCAN": 0.0, "PBEsol": 0.0, "LDA": 0.0}, "about_the_edges": "Against the vacuum beside each face. The film's own edges are its last filled and first empty levels, wherever in the film they lie. The crystal's edges are those of the bulk, placed by the mean potential at the middle layers' cations, so they leave out surface states and confinement.", "the_film's_own_edges": {"r²SCAN+rVV10": {"top": {"ionisation_energy": 6.16, "electron_affinity": 2.47}, "bottom": {"ionisation_energy": 6.16, "electron_affinity": 2.47}, "gap": 3.69}, "one-shot HSE06": {"top": {"ionisation_energy": 6.91, "electron_affinity": 1.99}, "bottom": {"ionisation_energy": 6.91, "electron_affinity": 1.99}, "gap": 4.92}}, "the_crystal's_edges": {"r²SCAN+rVV10": {"top": {"ionisation_energy": 7.1, "electron_affinity": 2.29}, "bottom": {"ionisation_energy": 7.1, "electron_affinity": 2.29}, "gap": 4.81}, "one-shot HSE06": {"top": {"ionisation_energy": 7.8, "electron_affinity": 1.78}, "bottom": {"ionisation_energy": 7.8, "electron_affinity": 1.78}, "gap": 6.01}}}, "r²SCAN+rVV10_structure": {"about": "Coordinations are Hoppe's effective ones, with their weighted bond lengths. An anion's charge is Bader's, with its hydrogens'. A face's anions are those down to 1.2 Å under its outer layer of cations.", "space_group_within_0.05_A": "P-1", "its_cut_leaves_two_like_faces": true, "the_crystal": {"coordination": 6.7, "bond_A": 2.15, "bader_charge_e": 2.68, "anions": ["8 O on 4 cations at 2.22 Å, -1.34 e"]}, "layers_of_cations_from_the_top": {"coordination": [5.5, 6.4, 7.1, 6.7, 6.9, 6.9, 6.7, 7.1, 6.4, 5.5], "bond_A": [2.117, 2.134, 2.172, 2.156, 2.163, 2.163, 2.156, 2.172, 2.134, 2.117], "bader_charge_e": [2.61, 2.65, 2.68, 2.68, 2.68, 2.68, 2.68, 2.68, 2.65, 2.61]}, "spacings_between_them_A": [1.498, 1.964, 1.75, 1.809, 1.79, 1.809, 1.749, 1.964, 1.498], "their_changes_from_the_crystal's_percent": [-16.3, 9.7, -2.2, 1.1, 0.0, 1.1, -2.3, 9.7, -16.3], "each_face's_anions_and_any_foreign_ones_inside": {"top": ["1 O on 2 cations at 2.06 Å, -1.26 e", "3 O on 3 cations at 2.16 Å, -1.31 e"], "bottom": ["1 O on 2 cations at 2.06 Å, -1.26 e", "3 O on 3 cations at 2.16 Å, -1.31 e"]}, "cell_A": [[5.181, 0.0, 0.0], [0.0, 7.16, 0.0], [0.0, 0.0, 31.2]], "fractional_positions": {"O": "0.8883 0.5093 0.7761; 0.3100 0.0307 0.7660; 0.8385 0.9991 0.7581; 0.3310 0.4942 0.7536; 0.7963 0.2807 0.7052; 0.8008 0.7247 0.7032; 0.3023 0.7806 0.7013; 0.2946 0.2298 0.6972; 0.6989 0.0071 0.6497; 0.2146 0.5103 0.6493; 0.7252 0.4981 0.6387; 0.1830 0.9983 0.6338; 0.2908 0.2672 0.5886; 0.7895 0.7690 0.5874; 0.2876 0.7383 0.5851; 0.7897 0.2338 0.5849; 0.2068 0.0082 0.5315; 0.7086 0.5078 0.5301; 0.7036 0.9933 0.5272; 0.2047 0.4942 0.5260; 0.2950 0.7573 0.4740; 0.7962 0.2582 0.4728; 0.7912 0.7436 0.4700; 0.2930 0.2432 0.4685; 0.7100 0.0176 0.4151; 0.2122 0.5131 0.4150; 0.7102 0.4824 0.4127; 0.2089 0.9842 0.4113; 0.3166 0.2532 0.3662; 0.7745 0.7533 0.3614; 0.2850 0.7411 0.3507; 0.8008 0.2443 0.3503; 0.2050 0.0216 0.3028; 0.1972 0.4708 0.2987; 0.6987 0.5269 0.2968; 0.7033 0.9707 0.2948; 0.1686 0.7572 0.2464; 0.6608 0.2523 0.2419; 0.1893 0.2206 0.2340; 0.6113 0.7421 0.2239", "Zr": "0.0530 0.7408 0.7546; 0.5046 0.5055 0.6971; 0.0006 0.2487 0.6426; 0.4988 0.0027 0.5887; 0.0018 0.7545 0.5289; 0.4980 0.4969 0.4711; 0.0009 0.2487 0.4113; 0.4991 0.0027 0.3575; 0.9949 0.7459 0.3029; 0.4466 0.5108 0.2455", "Hf": "0.0701 0.2607 0.7529; 0.5523 0.0082 0.7143; 0.9981 0.7556 0.6430; 0.5023 0.5032 0.5847; 0.9968 0.2494 0.5285; 0.5029 0.0020 0.4715; 0.9974 0.7482 0.4153; 0.5015 0.4959 0.3571; 0.9472 0.2432 0.2857; 0.4294 0.9908 0.2472"}}, "notes_on_the_results": {"doubts": ["Any faces with which it leaves its phase are passed over, so its faces needn't be those that it has at other thicknesses.", "No barrier towards the lower film was calculated, so this one may only rest on a shoulder on the way there."]}, "run_times": ["a crystal's r²SCAN+rVV10 relaxation in VASP, with steps from PET-MAD, 6 runs (12 to 24 atoms): 246 to 776 s each on 16 vCPUs (AMD EPYC, Intel Xeon).", "a search of the faces with the learned potential PET-MAD, 2 runs (60 atoms): 200 to 331 s each on 16 vCPUs (AMD EPYC).", "a film's r²SCAN+rVV10 relaxation in VASP, with steps from PET-MAD, 6 runs (60 atoms): 686 to 2,268 s each on 16 vCPUs (AMD EPYC, Intel Xeon).", "relaxations with the learned potential PET-MAD, 2 runs (60 atoms): 43 to 63 s each on 8 vCPUs (AMD EPYC, Intel Xeon).", "a film's single points in VASP, in r²SCAN+rVV10, r²SCAN, PBEsol and the LDA, with Bader's charges by critic2 (60 atoms): 942 s on 16 vCPUs (Intel Xeon).", "a film's one-shot HSE06 single point in VASP, after one in r²SCAN+rVV10 (60 atoms): 1,470 s on 16 vCPUs (AMD EPYC).", "a crystal's single points in VASP, in r²SCAN+rVV10, r²SCAN, PBEsol and the LDA, with Bader's charges by critic2 (12 atoms): 167 s on 8 vCPUs (AMD EPYC).", "a crystal's one-shot HSE06 single point in VASP, after one in r²SCAN+rVV10, 3 runs (12 atoms): 121 to 210 s each on 8 vCPUs (AMD EPYC, Intel Xeon).", "a crystal's single points in VASP, in r²SCAN+rVV10, r²SCAN, PBEsol and the LDA, with Bader's charges by critic2, 2 runs (12 atoms): 173 to 322 s each on 16 vCPUs (AMD EPYC)."]}